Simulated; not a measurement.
{"formula": "Ca2NiIr3Si4", "space_group": "P-4m2", "property": "Mössbauer parameters", "of": {"nucleus": "193Ir"}, "method": {"name": "r²SCAN", "program": "dft", "known_error": "These runs use's own PAW data, which differ from the ground state's."}, "notes": ["Spin–orbit coupling is left out, which can move the gradients at and beside Ir. In our tests it moved some heavy elements' by next to nothing, and Bi's in Bi₂Se₃ by over half."], "structure": {"cell": {"a": 4.052, "c": 9.994}, "sites": [["Ca", "2g", 0, 0.5, 0.2486], ["Ni", "1a", 0, 0, 0], ["Ir", "1b", 0.5, 0.5, 0], ["Ir", "2g", 0, 0.5, 0.6306], ["Si", "1c", 0.5, 0.5, 0.5], ["Si", "1d", 0, 0, 0.5], ["Si", "2g", 0, 0.5, 0.8751]], "relaxed_in": "r²SCAN", "starting_structure": "a calculated one from the Alexandria database"}, "values": {"sites": {"Ir1": {"isomer_shift_mm_per_s": 0.73, "quadrupole_splitting_mm_per_s": 0.62, "Vzz_1e21_V_per_m2": 4.05, "asymmetry": 0, "Vzz_axis": "along c"}, "Ir2": {"isomer_shift_mm_per_s": 1.56, "quadrupole_splitting_mm_per_s": -1.85, "Vzz_1e21_V_per_m2": -11.9, "asymmetry": 0.16, "Vzz_axis": "along c (towards a neighbouring Si)"}}, "mean_isomer_shift_mm_per_s": 1.29}, "ground_state": {"method": "r²SCAN", "program": "dft", "energy_above_hull_meV_per_atom": 71, "magnetic_order": "none"}, "notes_on_the_results": {"notes": ["The parameters are for atoms at rest. Velocities are for the γ ray of 73 keV. The splitting has the sign of eQVzz, for the ground level's tabulated quadrupole moment Q of +751 mb (Stone, IAEA, INDC(NDS)-0833, 2021). A site's number counts its element's sites in the structure's order.", "By Löwdin's projections in the DFT code, Ir1's d orbitals hold 8.14 electrons, and dxy + dx²−y² − (dxz + dyz)/2 − dz² is −0.19, with z along the axis of Vzz; Ir2's d orbitals hold 8.19 electrons, and dxy + dx²−y² − (dxz + dyz)/2 − dz² is +0.04, with z along the axis of Vzz. These counts move charge from anions to cations, so they compare only between sites with like neighbours, and to about 0.03 electron. A positive imbalance makes Vzz more positive, but uneven p orbitals, which aren't counted, often outweigh it.", "The isomer shift is against Ir metal, from the density at the nucleus by a straight line that is fitted to the measured shifts of 7 sites. So few sites make the known error itself unsure, and five of them are complex ions, which we calculated in salts of our own choice."]}, "run_times": {"this_property": ["r²SCAN single point with electric field gradients (10 atoms, 2,352 k-points): 2.8 min on 4 vCPUs (Intel Xeon).", "r²SCAN single point with electric field gradients on a coarser k-mesh as a check (10 atoms, 1,152 k-points): 1.7 min on 4 vCPUs (Intel Xeon).", "r²SCAN single point (10 atoms, 576 k-points): 48 s on 4 vCPUs (AMD EPYC).", "Together these used 21 vCPU-minutes."]}}